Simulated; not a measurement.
{"series": "Metals at charge +1 in amorphous SiOₓ with x = 1.5", "what_changes": "the metal", "about": "These values are gathered from the members' own records, and the series may have further members that aren't given here. A pair of members is compared in the methods that have both. The methods disagree on it if two put it in opposite orders, each by more than any stated margin, and it's otherwise too close to tell if one is within that margin. Signs are counted likewise. A percentage is null where the mean size is within the margin. Agreement between methods doesn't show that they're right.", "quantities": [{"quantity": "the barrier to moving 10 Å from the lowest site, in eV", "methods_and_checks": ["Plane-wave PAW DFT, at Γ, as means over one to four periodic amorphous cells. The cells were quenched by a learned potential, or built by bond switching with an assumed chemistry and annealed by one, and then relaxed by DFT. r²SCAN found the structures. The other methods are single points at its lowest sites and its one or two highest tops, and may themselves prefer others. DD-PBE0 is PBE0 with 1/ε∞ of exact exchange. The guest is one added atom, and a charge is the whole cell's. The barriers missed their check, as singly charged ions' barriers in SiO₂ and As₂Se₃ were about a quarter too low, and most other films and charges are unchecked. Cells scatter by about 20%, and barriers over 2.8 eV are usually too high, as lower chains are missed."], "members": [{"member": "Li", "note": "r²SCAN's cells give 0.73 and 0.46.", "r²SCAN": 0.6, "PBEsol": 0.58, "HSE06": 0.63, "DD-PBE0": 0.69}, {"member": "Na", "note": "r²SCAN's cells give 0.47 and 0.40.", "r²SCAN": 0.43, "r²SCAN+rVV10": 0.43, "PBEsol": 0.43, "HSE06": 0.43, "DD-PBE0": 0.41}, {"member": "Al", "r²SCAN": 2.06, "r²SCAN+rVV10": 2.03, "PBEsol": 1.72, "HSE06": 2.05, "DD-PBE0": 2.18}, {"member": "K", "note": "Some have doubts on their state or path.", "r²SCAN": 1.36, "r²SCAN+rVV10": 1.34, "PBEsol": 1.23, "HSE06": 1.38}, {"member": "Ca", "note": "r²SCAN's cells give 0.95 and 0.71. Some have doubts on their state or path.", "r²SCAN": 0.83, "r²SCAN+rVV10": 0.83, "PBEsol": 0.79, "HSE06": 0.85, "DD-PBE0": 0.92}, {"member": "Sc", "note": "Some have doubts on their state or path.", "r²SCAN": 2.14, "r²SCAN+rVV10": 2.12, "PBEsol": 2.0, "HSE06": 2.28, "DD-PBE0": 2.47}, {"member": "Ti", "note": "Some have doubts on their state or path.", "r²SCAN": 1.47, "r²SCAN+rVV10": 1.47, "PBEsol": 1.8, "HSE06": 1.42, "DD-PBE0": 1.32}, {"member": "Cr", "note": "r²SCAN's cells give 0.91 and 0.65.", "r²SCAN": 0.78, "r²SCAN+rVV10": 0.8, "PBEsol": 0.84, "HSE06": 0.74}, {"member": "Mn", "PBEsol": 0.99, "DD-PBE0": 1.11}, {"member": "Co", "note": "r²SCAN's cells give 0.94 and 2.56. Some have doubts on their state or path.", "PBEsol": 1.81, "HSE06": 1.58, "DD-PBE0": 1.37}, {"member": "Cu", "note": "r²SCAN's cells give 0.93 and 0.71.", "r²SCAN": 0.82, "r²SCAN+rVV10": 0.81, "PBEsol": 0.83, "HSE06": 0.7, "DD-PBE0": 0.6}, {"member": "Ga", "note": "r²SCAN's cells give 0.89 and 0.87.", "r²SCAN": 0.88, "r²SCAN+rVV10": 0.88, "PBEsol": 0.72, "HSE06": 0.9, "DD-PBE0": 0.88}, {"member": "Rb", "r²SCAN": 1.93, "r²SCAN+rVV10": 1.88, "PBEsol": 1.73, "HSE06": 1.98, "DD-PBE0": 1.93}, {"member": "Y", "note": "Some have doubts on their state or path.", "r²SCAN": 2.34, "r²SCAN+rVV10": 2.31, "PBEsol": 2.03, "HSE06": 2.44, "DD-PBE0": 2.66}, {"member": "Mo", "note": "Some have doubts on their state or path.", "r²SCAN": 1.96, "r²SCAN+rVV10": 1.98, "PBEsol": 2.14, "HSE06": 1.83, "DD-PBE0": 1.7}, {"member": "Rh", "note": "Some have doubts on their state or path.", "r²SCAN": 3.19, "r²SCAN+rVV10": 3.18, "PBEsol": 3.22, "HSE06": 3.38, "DD-PBE0": 3.51}, {"member": "Ag", "note": "r²SCAN's cells give 0.59 and 0.27.", "r²SCAN": 0.43, "r²SCAN+rVV10": 0.45, "HSE06": 0.33, "DD-PBE0": 0.32}, {"member": "In", "r²SCAN": 1.42, "r²SCAN+rVV10": 1.39, "PBEsol": 1.21, "HSE06": 1.5, "DD-PBE0": 1.48}, {"member": "Cs", "note": "r²SCAN's cells give 2.72 and 2.99.", "r²SCAN": 2.85, "r²SCAN+rVV10": 2.81, "PBEsol": 2.47, "HSE06": 2.86, "DD-PBE0": 2.85}, {"member": "La", "r²SCAN": 1.94, "r²SCAN+rVV10": 1.92, "PBEsol": 1.73, "HSE06": 1.97, "DD-PBE0": 2.12}, {"member": "Ta", "note": "Some have doubts on their state or path.", "r²SCAN": 2.76, "r²SCAN+rVV10": 2.76, "PBEsol": 2.74, "HSE06": 2.78, "DD-PBE0": 2.97}, {"member": "W", "note": "Some have doubts on their state or path.", "r²SCAN": 2.75, "r²SCAN+rVV10": 2.74, "PBEsol": 2.95, "DD-PBE0": 2.75}, {"member": "Ir", "note": "Some have doubts on their state or path.", "r²SCAN": 4.58, "r²SCAN+rVV10": 4.57, "PBEsol": 4.66, "HSE06": 4.75, "DD-PBE0": 4.9}, {"member": "Au", "note": "Some have doubts on their state or path.", "r²SCAN": 2.44, "PBEsol": 2.14, "HSE06": 2.37}, {"member": "Tl", "r²SCAN": 1.76, "r²SCAN+rVV10": 1.73, "PBEsol": 1.52, "DD-PBE0": 1.83}]}]}